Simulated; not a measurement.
{"formula": "Ti4O3N", "space_group": "Pm-3m", "property": "vacancy", "of": {"defect": "Ti vacancy", "charge": 0}, "method": {"name": "r²SCAN supercell, relaxed in a fixed cell", "program": "dft", "known_error": "In 25 pure metals the vacancy's energy was 0.3 eV from the measured one on average and up to 1.1 eV off; no alloy or metallic compound was checked, and of magnetic compounds only two oxides, whose O vacancies were 0.3 and 0.9 eV too high."}, "notes": ["Those differ slightly, which adds to the error of any difference between the runs, and can by itself fail a check.", "An element's sites are numbered in the order in which the structure lists them.", "The remaining notes are on the crystal's structure and ground state.", "Without a U, r²SCAN can turn an insulating oxide or halide with moments into a metal.", "r²SCAN can give a metal moments that are too large, or that the real one lacks, and can choose the wrong order."], "structure": {"cell": {"a": 4.262}, "sites": [["Ti", "1a", 0, 0, 0], ["Ti", "3c", 0, 0.5, 0.5], ["O", "3d", 0.5, 0, 0], ["N", "1b", 0.5, 0.5, 0.5]], "relaxed_in": "r²SCAN", "starting_structure": "an ordered model of a disordered alloy, made by putting other elements into a structure from the Materials Project or the Crystallography Open Database and relaxing it with the learned potential PET-OMat"}, "values": {"formation_energy_with_its_atom_put_in_its_element_eV": null, "element_as": null, "change_of_net_moment_muB": null}, "ground_state": {"method": "r²SCAN", "program": "dft", "energy_above_hull_meV_per_atom": 207, "magnetic_order": "ferrimagnetic"}, "notes_on_the_results": {"notes": ["Its energy isn't settled. The crystal itself has a lower form, into which the defect lets it relax. With the atom put back, the supercell of 72 atoms relaxes to 14 meV per atom under the crystal, or 1.00 eV in all. There Ti has moved furthest, by 0.37 Å, and to within 0.1 Å the space group is R-3. It changes the moments of atoms over 5.2 Å away by up to 0.7 μB, so the supercell has left the crystal's magnetic state. In a supercell of 72 atoms that repeats every 9.5 Å, the calculation gave −1.28 eV for the vacancy on Ti1, against ω-Ti (space group P6/mmm, lower in r²SCAN than its usual form). The vacancy is set against the supercell relaxed without it, which lies 1.00 eV under the undistorted crystal. The cell's net moment changed by −3.01 μB. A lone vacancy's energy in this crystal may be very different, so nothing here counts as a value. A learned potential (PET-OMat) finds the crystal itself ready to distort, as DFT does, so DFT started from the undistorted crystal. Other minima weren't looked for, and one may be lower."]}, "run_times": {"this_property": ["The learned potential PET-OMat, relaxations of a supercell with a vacancy (71 atoms, 2 defect positions): 29 s on 16 vCPUs (AMD EPYC).", "r²SCAN relaxation in a fixed cell, 3 runs (3×3×3 k-mesh, spin-polarised): from 1.7 min (71 atoms, 10 steps) to 4.6 min (71 atoms, 15 steps) on 16 vCPUs (AMD EPYC), summing to 8.3 min.", "r²SCAN relaxation in a fixed cell, with its SCF unconverged (71 atoms, 3×3×3 k-mesh, spin-polarised, 4 steps): 25 min on 16 vCPUs (AMD EPYC).", "r²SCAN relaxation in a fixed cell (71 atoms, 3×3×3 k-mesh, spin-polarised, 25 steps): 3.7 h on 32 vCPUs (AMD EPYC).", "r²SCAN single point, 3 runs: from 54 s (8 atoms, 1,944 k-points, spin-polarised) to 4.1 min (72 atoms, 6×6×6 k-mesh, spin-polarised) on 16 vCPUs (AMD EPYC), summing to 6.1 min.", "r²SCAN single point (8 atoms, 243 k-points, spin-polarised): 33 s on 4 vCPUs (AMD EPYC).", "Together these used 130 vCPU-hours.", "Its runs, timed or not, include those on the perfect crystal, but not any shared ones behind its element's energy."]}}